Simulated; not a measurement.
{"step": "W(N(CH3)2)2* + O* → W(CH3NCH2)(N(CH3)2)* + OH*", "face": "W(110)", "about": "Part of a network of reactions for the thermal atomic layer deposition of W on itself. The slab was cut from the crystal at rev-vdW-DF2's lattice (a = 3.172 Å), and is 6.7 Å thick, with its lowest 50% of atoms held. In rev-vdW-DF2's tests of this slab with Cl, CO and an adatom, a finer k-mesh than the energies' moved an energy of adsorption by up to 0.04 eV (2.1%), a wider cell (where the site was the same) by 0.010 eV (0.5%), and more held layers by 0.02 eV (0.8%), where the percentages are of those energies' mean size.", "method": "Plane-wave PAW DFT in our DFT code. rev-vdW-DF2 made the structures and vibrations, from starts that learned potentials proposed, and r²SCAN+rVV10, optB88-vdW and RPBE are single points on those structures. optB88-vdW is close kin to rev-vdW-DF2, so their agreement shows little, and RPBE has no dispersion, so it binds large fragments too weakly. A star marks what is adsorbed. Each fragment is alone in its cell on a clean face, where a film that grows is crowded and rough. Energies are electronic, with no zero-point energy unless they say so. The slab is W64, with its lowest 32 atoms held, in a cell of 1.14 nm² by 25 Å, with a dipole correction. Its k-mesh is 3×3 for structures and 3×3 for energies, which are extrapolated from a Gaussian smearing of 0.2 eV. Each energy had a search for lower electronic states. rev-vdW-DF2's also tested for a magnet, and the other methods have spin only where it found one. Wavenumbers are with the slab held still, so by the reduced mass the stretch of a bond to one of its atoms is too low, by up to about half where that atom is much the lighter. Reactants and products are each at their lowest found, and apart, from runs that aren't among those timed here. Atoms count as bonded within 1.22 times the sum of their covalent radii plus 0.1 Å, and hollows of different stacking aren't told apart.", "search": "The learned potential PET-MAD began 18 scans and 40 guesses with the bonds half made, and refined the lowest, which it also tried at 24 other places. Another learned potential climbed from 32 copies of the lowest tops. DFT tried 3 of the lowest paths, and a lower one may exist. Moves between sites and conformers are taken to be faster than the step. One calculator jumped between all these structures, which is the likely cause of any warning on its trajectory's energy.", "known_errors": ["Against 15 barriers of small molecules on Ru, Rh, Ir and NiAl, derived from measurements (three are those of functionals that match molecular beams, one of them RPBE), the mean absolute error was 0.41 eV (46% of the mean size) in rev-vdW-DF2, 0.50 (55%) in r²SCAN+rVV10, 0.35 (39%) in optB88-vdW and 0.16 (18%) in RPBE. On average rev-vdW-DF2 put the 7 from the gas 0.56 eV (77%) too low, the 5 splittings on the surface 0.29 eV (31%) too low and the 3 recombinations 0.28 eV (22%) too high. In rev-vdW-DF2, 29 differences between them of over 0.2 eV (0.87 on average) were 58% off, and 86% had the right sign. So rev-vdW-DF2 missed our pass mark (0.2 eV and 25%, with differences under 50% off and 85% right in sign). RPBE met it. Trends between faces are barely tested. No measured case had a halogen, a precursor or a large ligand, or was on Mo or a silicide.", "In all 26 whole reactions that were checked against tabulated enthalpies (of metal halides, carbonyls and RuO₄), all four methods put the way from the gaseous precursor to the film too far uphill, by a mean 1.6 to 1.9 eV a molecule (47% to 57% of the mean size). Their spread doesn't show this error, and how it's shared among the steps is unknown.", "A random 162 steps were searched again on PET-MAD alone, about three times as hard and from another seed. In rev-vdW-DF2 its top was over 0.1 eV lower (about 14% of a typical barrier) in 24, and that much higher in 11. Only 10 of the lower ones were converged saddles that lead to the products, and those were at most 0.5 eV lower.", "As a test of the program alone, VASP made r²SCAN+rVV10 single points on the same structures for 1099 steps of smaller fragments without spin. Its barriers differed from our DFT code's by a mean 0.004 eV (0.6% of their mean size), and by at most 0.03."], "outcome": "The top is a saddle that was converged on DFT's forces, with a negative curvature along its mode. DFT relaxations from its two sides gave the structures before and after it. Those could stop at 0.05 eV/Å, so either may be a shelf and no true minimum.", "top_above_the_reactants_eV": {"rev-vdW-DF2": 1.8, "r²SCAN+rVV10": 1.89, "optB88-vdW": 1.88, "RPBE": 1.92, "range": "0.12 eV, 6% of their mean size (0.09 eV without RPBE)"}, "reaction_energy_eV": {"rev-vdW-DF2": 0.57, "r²SCAN+rVV10": 0.49, "optB88-vdW": 0.71, "RPBE": 0.75, "range": "0.26 eV, 41% of their mean size (0.22 eV without RPBE)", "signs": "agree"}, "rates": {"about": "By transition-state theory, at kT/h over the highest in free energy of the top and the two sides, with no tunnelling, diffusion or count of equivalent paths. Where two fragments meet, a constant is per site, and is to be multiplied by both coverages. The adsorbate's atoms vibrate harmonically on a rigid slab, with imaginary modes and those under 50 cm⁻¹ raised to that, which understates the entropy of what is loosely bound.", "°C": [200, 300, 400], "forward": {"rev-vdW-DF2_zero_point_change_to_the_top_eV": -0.17, "rev-vdW-DF2_prefactor_over_the_top_at_300_°C_per_s": "3.3e+12", "log10_rate_constant_per_s": {"rev-vdW-DF2": [-4.9, -1.8, 0.4], "r²SCAN+rVV10": [-5.8, -2.6, -0.3], "optB88-vdW": [-5.8, -2.6, -0.3], "RPBE": [-6.2, -2.9, -0.6], "range": [1.3, 1.1, 1.0], "range_without_RPBE": [0.9, 0.8, 0.7]}}, "backward": {"rev-vdW-DF2_zero_point_change_to_the_top_eV": -0.1, "rev-vdW-DF2_prefactor_over_the_top_at_300_°C_per_s": "7.1e+12", "log10_rate_constant_per_s": {"rev-vdW-DF2": [0.9, 3.0, 4.4], "r²SCAN+rVV10": [-1.0, 1.4, 3.1], "optB88-vdW": [1.4, 3.4, 4.8], "RPBE": [1.5, 3.5, 4.9], "range": [2.5, 2.1, 1.8], "range_without_RPBE": [2.4, 2.0, 1.7]}}}, "in_rev-vdW-DF2": {"apart": {"W(N(CH3)2)2*": "W to 4 W; N to 1 W (×2)", "O*": "O to 3 W", "W(CH3NCH2)(N(CH3)2)*": "W to 4 W; C to 3 W; H to 1 W; N to 1 W (×2)", "OH*": "O to 3 W"}, "along_the_path": {"before": {"eV_against_the_top_on_the_structures_mesh": -1.5, "parting_C7–H10_Å": 1.1, "forming_H10–O20_Å": 2.35, "bonded": "W to 4 W; N to 1 W (×2); O to 3 W"}, "top": {"eV_against_the_top_on_the_structures_mesh": 0.0, "parting_C7–H10_Å": 1.57, "forming_H10–O20_Å": 1.17, "bonded": "W to 4 W; N to 1 W (×2); O to 3 W"}, "after": {"eV_against_the_top_on_the_structures_mesh": -0.2, "parting_C7–H10_Å": 2.32, "forming_H10–O20_Å": 0.98, "bonded": "W to 4 W; N to 1 W (×2); O to 3 W"}}, "at_the_top": {"bonds_to_the_slab_Å": {"W1–W(s)": [2.5, 2.6, 2.86, 2.93], "N6–W(s)": [2.19], "N15–W(s)": [2.23], "O20–W(s)": [2.07, 2.19, 2.22]}, "own_bonds_Å": {"W1–N6": 2.1, "C2–N6": 1.47, "W1–C7": 2.3, "N6–C7": 1.45, "W1–N15": 2.12, "C11–N15": 1.48, "N15–C16": 1.49, "H10–O20": 1.17}, "bader_charge_e": -1.41, "bader_charges_e": {"W1": 0.69, "C2": 0.32, "N6": -1.15, "C7": -0.07, "C11": 0.29, "N15": -1.14, "C16": 0.28, "O20": -1.19}, "work_function_eV": {"clean": 5.02, "with_it": 3.78}, "d_band_centre_of_the_bonded_atoms_when_clean_eV": 0.0, "largest_move_of_a_slab_atom_Å": 0.19, "wavenumbers_cm-1": "1111i 82 85 97 123 145 151 165 176 209 233 242 258 262 276 295 317 363 385 427 438 493 503 562 657 839 888 953 987 1048 1054 1086 1091 1111 1124 1161 1179 1203 1301 1364 1376 1389 1398 1405 1412 1416 1425 1430 1431 2835 2864 2868 2884 2913 2918 2922 2945 2986 2988 3001", "structure_Å": "W1 0.00 0.00 2.00; C2 -2.82 0.70 3.25; H3 -3.33 -0.17 2.81; H4 -2.43 0.42 4.24; H5 -3.55 1.51 3.37; N6 -1.73 1.13 2.36; C7 -0.71 1.96 2.98; H8 -0.89 3.04 2.79; H9 -0.62 1.78 4.07; H10 0.56 2.40 2.18; C11 1.27 -2.55 3.13; H12 0.38 -3.01 2.69; H13 1.06 -2.33 4.20; H14 2.10 -3.27 3.08; N15 1.62 -1.30 2.41; C16 2.73 -0.67 3.16; H17 3.00 0.30 2.72; H18 3.63 -1.32 3.13; H19 2.45 -0.52 4.22; O20 1.12 3.02 1.35; W(s) -1.02 -1.35 0.02; W(s) -1.94 1.24 0.19; W(s) 1.76 -1.35 0.18; W(s) 0.89 1.26 0.03; W(s) -0.15 3.91 -0.01; W(s) 2.68 3.82 0.05"}}, "run_times": ["a search for a fragment's poses with the learned potential PET-MAD (83 atoms): 503 s on 16 vCPUs (AMD EPYC).", "a search for a step's saddles with the learned potential PET-MAD (84 atoms): 1,075 s on 16 vCPUs (Intel Xeon).", "rev-vdW-DF2 search for a saddle and its ends in our DFT code, with the learned potential PET-MAD choosing the steps (84 atoms): 1,581 s on 16 vCPUs (AMD EPYC).", "rev-vdW-DF2 relaxation of a slab in our DFT code (64 atoms): 78 s on 16 vCPUs (Intel Xeon).", "rev-vdW-DF2 single point on a slab in our DFT code, with a search for lower electronic states, 3 runs (64 to 84 atoms): 122 to 425 s each on 16 vCPUs (AMD EPYC, Intel Xeon).", "r²SCAN+rVV10 single point on a slab in our DFT code, with a search for lower electronic states, 2 runs (64 to 84 atoms): 151 to 193 s each on 16 vCPUs (AMD EPYC).", "optB88-vdW single point on a slab in our DFT code, with a search for lower electronic states, 2 runs (64 to 84 atoms): 45 to 207 s each on 16 vCPUs (AMD EPYC, Intel Xeon).", "RPBE single point on a slab in our DFT code, with a search for lower electronic states, 2 runs (64 to 84 atoms): 29 to 45 s each on 16 vCPUs (AMD EPYC).", "searches for saddles and their ends with a learned potential, and not DFT (84 atoms): 17 s on one shared H100.", "rev-vdW-DF2 force constants of an adsorbate by finite differences in our DFT code, 4 runs (84 atoms): 860 to 2,594 s each on 16 vCPUs (AMD EPYC, Intel Xeon)."]}